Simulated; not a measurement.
{"formula": "CsV2OS2", "space_group": "P4/mmm", "property": "band gap", "method": {"name": "HSE06, without phonons or spin–orbit coupling", "program": "dft", "known_error": "In our tests HSE06 left no gap in two magnets that are measured to have one of about 1 eV or more."}, "notes": ["The calculation keeps the crystal's symmetry, so it could miss a gap that needs orbitals or charges to order, or atoms to pair.", "The remaining notes are on the crystal's structure and ground state.", "Without a U, r²SCAN can turn an insulating sulfide or selenide with moments into a metal, as r²SCAN did GaV₄S₈ in our tests, though most such metals had no gap in HSE06 either.", "r²SCAN can give a metal moments that are too large, or that the real one lacks, and can choose the wrong order.", "r²SCAN's large moments on V made several metals' volumes over 5% too large in our tests."], "values": {"band_gap_eV": 0.0}, "structure": {"cell": {"a": 3.968, "c": 7.579}, "sites": [["Cs", "1a", 0, 0, 0], ["V", "2e", 0, 0.5, 0.5], ["O", "1b", 0, 0, 0.5], ["S", "2h", 0.5, 0.5, 0.2911]], "relaxed_in": "r²SCAN", "starting_structure": "a calculated one from the Materials Project"}, "ground_state": {"method": "r²SCAN", "program": "dft", "energy_above_hull_meV_per_atom": 0, "band_gap_eV": 0.0, "magnetic_order": "antiferromagnetic"}, "run_times": {"this_property": ["HSE06 single point with band energies (12 atoms, 98 k-points, bands at 7 k-points, spin-polarised): 9.6 min on 16 vCPUs (AMD EPYC).", "HSE06 single point with band energies (12 atoms, 98 k-points, bands at 7 k-points, spin-polarised): 3.7 min on 32 vCPUs (AMD EPYC).", "PBEsol+U single point (12 atoms, 16 k-points, spin-polarised): 6 s on 4 vCPUs (AMD EPYC).", "PBEsol+U search for the lowest filling of the orbitals (12 atoms, 16 k-points, spin-polarised, light settings): 60 s on 4 vCPUs (AMD EPYC).", "PBEsol+U single point (12 atoms, 16 k-points, spin-polarised): 10 s on 4 vCPUs (AMD EPYC).", "Together these used 4.6 vCPU-hours."]}}